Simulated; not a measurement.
{"formula": "K2MnCr2Se6", "space_group": "C2/m", "property": "electric field gradients and quadrupole couplings", "method": {"name": "r²SCAN+rVV10", "program": "dft", "known_error": "In our tests on 74 crystals, none a known magnet or with a U, 83 quadrupole couplings lay typically 10% from the measured ones, but small ones can be far off, and in four salts with nearly degenerate d orbitals Fe's Mössbauer splittings were mostly 1.6 to 3 times too large."}, "notes": ["The gradients are for atoms at rest. Vzz is the tensor's principal value of largest size. A coupling is the size of eQVzz/h, for the isotope's tabulated quadrupole moment Q (Stone, IAEA, INDC(NDS)-0833, 2021). A site's number counts its element's sites in the structure's order.", "The gradients are those of the magnetic state, whose order, uneven filling of the orbitals or slight distortion can give a site a gradient or an asymmetry that the structure's symmetry forbids. Where it makes a site's atoms differ, the largest is given. An NQR line leaves out the hyperfine field of that order, which would split it.", "The remaining notes are on the crystal's structure and ground state.", "Without a U, the gap in r²SCAN+rVV10 of a compound with moments on an open d shell can be several times too narrow.", "r²SCAN+rVV10 can choose the wrong magnetic order, or give one to a crystal that really has none."], "caution": "The crystal's structure or ground state is in some doubt; see the notes after the results.", "values": {"sites": {"K": {"Vzz_1e21_V_per_m2": -2.41, "asymmetry": 0.05, "isotope": "39K", "quadrupole_coupling_size_MHz": 3.51, "highest_NQR_line_MHz": 1.76}, "Mn": {"Vzz_1e21_V_per_m2": 0.8, "asymmetry": 0.44, "Vzz_axis": "at 56° to its shortest bond (to Se)", "isotope": "55Mn", "quadrupole_coupling_size_MHz": 6.41, "highest_NQR_line_MHz": 1.86}, "Cr": {"Vzz_1e21_V_per_m2": 0.88, "asymmetry": 0.16, "isotope": "53Cr", "quadrupole_coupling_size_MHz": 3.18, "highest_NQR_line_MHz": 1.6}, "Se1": {"Vzz_1e21_V_per_m2": 11.3, "asymmetry": 0.45}, "Se2": {"Vzz_1e21_V_per_m2": 9.82, "asymmetry": 0.49}}}, "structure": {"cell": {"a": 6.406, "b": 11.087, "c": 7.879, "beta": 105.93}, "sites": [["K", "4g", 0, 0.1678, 0], ["Mn", "2c", 0, 0, 0.5], ["Cr", "4h", 0, 0.3324, 0.5], ["Se", "4i", 0.2708, 0, 0.3201], ["Se", "8j", 0.2265, 0.1633, 0.6796]], "relaxed_in": "r²SCAN+rVV10", "starting_structure": "a calculated one from the Alexandria database"}, "ground_state": {"method": "r²SCAN+rVV10", "program": "dft", "energy_above_hull_meV_per_atom": 0, "magnetic_order": "ferromagnetic", "kind_of_order_is_decided_in_this_method": false}, "notes_on_the_results": {"notes": ["By Löwdin's projections, Mn's d orbitals hold 5.38 electrons, and dxy + dx²−y² − (dxz + dyz)/2 − dz² is +0.01, with z along the axis of Vzz. These counts move charge from anions to cations, so they compare only between sites with like neighbours, and to about 0.03 electron. A positive imbalance makes Vzz more positive, but uneven p orbitals, which aren't counted, often outweigh it.", "The remaining notes are on the crystal's structure and ground state.", "The magnetic order is undecided, since the lowest states are too close to rank with confidence.", "The gap depends on the order: in r²SCAN+rVV10 and on the same k-points, another state, with opposed spins and no net moment, has a gap that is 0.13 eV wider."]}, "run_times": {"this_property": ["r²SCAN+rVV10 single point with electric field gradients (11 atoms, 192 k-points, spin-polarised): 87 s on 16 vCPUs (Intel Xeon).", "r²SCAN+rVV10 single point (11 atoms, 192 k-points, spin-polarised): 2.0 min on 16 vCPUs (Intel Xeon).", "Together these used 56 vCPU-minutes."]}}